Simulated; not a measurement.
{"formula": "SrCaMg2F8", "space_group": "I-4", "property": "point defect", "of": {"defect": "Sr on Ca's site"}, "method": {"name": "r²SCAN supercell at one k-point, searched from several starting structures in PBEsol, corrected for its size, and set against HSE06's band edges", "program": "VASP 6.6.1, with our DFT code for the band edges and the permittivity, and pydefect 0.10.1 for the correction"}, "notes": ["Charges from +2 to −2 were calculated, in a supercell of 60 atoms whose images lie 10.1 Å apart. There, at one mean-value k-point, away from Γ, VASP relaxed 15 defect structures with PBEsol, and then, with r²SCAN, the best at each charge that the defect held. A relaxation stops, often at its first step in the second functional, once it is predicted to gain under 4 meV more in the first or 8 meV in the second, and that gain is counted. One that runs out of steps may have up to 50 meV left. The size correction (after Kumagai and Oba) uses a static permittivity of 10.6 to 13.9 by axis.", "An electron that might trap itself beside it wasn't sought. Only the nearest neighbours are listed, so longer bonds may be left out.", "The remaining notes are on the crystal's structure and ground state.", "The gap of a halide in r²SCAN is typically 25 to 35% too narrow, by our tests."], "caution": "Some of these results are doubtful; see the notes after them.", "structure": {"cell": {"a": 5.33, "c": 11.206}, "sites": [["Sr", "2a", 0, 0, 0], ["Ca", "2c", 0, 0.5, 0.25], ["Mg", "2b", 0, 0, 0.5], ["Mg", "2d", 0, 0.5, 0.75], ["F", "8g", 0.165, 0.252, 0.4089], ["F", "8g", 0.1827, 0.749, 0.8346]], "relaxed_in": "r²SCAN", "starting_structure": "a calculated one from the Alexandria database"}, "values": {"stable_charges": null, "transition_levels": null, "formation_energy_with_fermi_level_at_valence_band_top_eV": null, "formation_energy_with_fermi_level_in_mid_gap_eV": null}, "ground_state": {"method": "r²SCAN", "program": "our DFT code", "energy_above_hull_meV_per_atom": 67, "magnetic_order": "none"}, "notes_on_the_results": {"notes": ["The band edges are HSE06's, by our DFT code, 9.2 eV apart. Aligned by the mean electrostatic potential, HSE06's valence-band top lies 1.07 eV below r²SCAN's, and its conduction-band bottom 0.33 eV above r²SCAN's, whose gap is 7.75 eV with the supercell's settings. Unless it is said below, a deep level stays put while those edges move, so its depth changes by that edge's shift.", "The defect's levels aren't settled, since at a charge of +2 a run didn't finish or didn't settle.", "The study goes on without counting those runs of the defect, so none of the numbers below is settled. That leaves no calculated state at a charge of +2, though one there may be stable. It may lie far lower, so any formation energy below may be far too high, and any charge beyond those that were calculated is a guess. As the Fermi level rises through the gap, the defect's charge goes from +1 to 0. (+1/0) lies 2.44 eV above the valence-band top and 6.71 eV below the conduction-band bottom: its hole traps itself on a pair of F that were 2.78 Å apart. That comes from the closed shell's own orbital, counted from the band edge, which avoids the self-interaction that spreads such a carrier. This level moves with that edge, so HSE06's shift is no part of its depth. This study doesn't try the perfect crystal, which may trap a hole as deeply by itself.", "At a charge of 0, it has 8 F at 2.48 Å, where Ca had 8 F at 2.36 to 2.39 Å. At a charge of +1 the defect has the trapped hole. It is shared by two F, which close from 2.78 to 1.99 Å and hold 57% and 40% of its orbital.", "Formation energy, not settled: 0.03 eV with the Fermi level in mid-gap (−2.41 eV at the valence-band top and 0.03 eV at the conduction-band bottom), under the conditions of growth that favour the defect most, with chemical potentials, counted from the elements at 0 K, of −1.22 eV for Sr and −1.23 eV for Ca, in equilibrium with solid CaF₂ from the Materials Project and solid SrF₂ from the Materials Project. Where the energy is below zero, the defect would form until it had moved the Fermi level. These energies put the crystal 67 meV per atom above its competing phases of other formulas, so it is taken as level with them, which narrows the chemical potentials' range or fixes them.", "At a charge of +1 the defect can capture an electron from the conduction-band bottom, which frees 6.71 eV. Its luminescence isn't settled, since its levels aren't, so these numbers are only for information. The atoms then move, by 9.4 amu^½ Å in mass-weighted distance, and give 3.19 eV to phonons, so the emission peaks at 3.52 eV. Of that relaxation, 0.83 eV is the correction for the cell's size, mostly for the ions' polarisation beyond it. The motion and its forces are only those within the cell. By the forces that set off that motion, the phonons' mean energy is 50 meV, and so the Huang–Rhys factor is 64. That makes the band 0.94 eV wide at half its height in the cold, and 1.09 eV at 300 K. The two states' parabolas cross 0.97 eV up, which is the classical barrier to capture without light. Any error in HSE06's gap passes into these energies.", "At a charge of +2 at least one starting structure didn't settle, or rearranged the whole cell, and is left out."], "on_the_method": {"known_error": "This sort of defect wasn't checked systematically, but donors' levels deeper than 0.1 eV were 0.4 eV from measured ones on average, and anion vacancies' 0.6 eV; formation energies were 0.5 eV off for Schottky and Frenkel pairs, nearly all in halides, and a like calculation of neutral oxygen vacancies was 0.8 eV off."}}, "run_times": {"this_property": ["Our DFT code, r²SCAN single point (12 atoms, 75 k-points): 9 s on 4 vCPUs (Intel Xeon).", "Our DFT code, HSE06 single point with band energies (12 atoms, 32 k-points, bands at 1 k-point): 19 s on 16 vCPUs (AMD EPYC).", "Our DFT code, r²SCAN single point with band energies (12 atoms, 128 k-points, bands at 4 k-points): 15 s on 4 vCPUs (Intel Xeon).", "Our DFT code, r²SCAN DFPT Γ-point phonons, permittivity and Born charges with their ground state (12 atoms, 75 k-points, further k-points of its own for the field's response): 37 s on 16 vCPUs (Intel Xeon).", "pydefect, finite-size charge corrections, 14 runs: 2 to 3 s each on 4 vCPUs (AMD EPYC), summing to 35 s.", "Its runs, timed or not, include those on the perfect crystal, and any on an element, but not those behind its hull of competing phases."]}}